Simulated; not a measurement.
{"formula": "Li2TaNbO6", "space_group": "R3", "property": "barrier to an ion's migration", "of": {"ion": "Li", "charge": 1, "mechanism": "interstitial", "path": "the easiest"}, "method": {"name": "HSE06 in a supercell, on paths from nudged elastic bands in the learned potential PET-MAD", "program": "The DFT code, with UPET 0.3.1 and ASE 3.30 for the paths", "known_error": "In our tests on 21 barriers of charged defects in insulators, nearly all of them vacancies, HSE06 missed the measured one by 0.16 eV on average and was too low in 17, where r²SCAN missed by 0.13 eV."}, "notes": ["The barrier is the least energy, above the lowest form of one isolated interstitial, at which the hops that were found join into an endless path. The energy to make the interstitial, its binding to other defects, and zero-point motion are left out.", "The supercell has 80 atoms and repeats every 10.3 Å, with the crystal's lattice held. The interstitial is made by adding Li⁺, against a uniform background charge, so no polaron goes with it. The lattice is r²SCAN's, and HSE06's own could give another barrier. The potential has no notion of charge, so its own energies may be those of another charge.", "The potential's own values, the hops' lengths and the size corrections come from structures that the learned potential PET-MAD relaxed and DFT didn't. The potential was trained on r²SCAN, and has no notion of charge.", "Each energy has its own size correction, for the strain between the defect and its periodic copies, which the potential finds in a cell of 320 atoms.", "HSE06 samples the supercell's whole zone with one special k-point.", "Fixed settings of the search for hops, unless a run says otherwise: BFGS relaxes the defect's forms to 0.015 eV/Å or for 150 steps, whichever comes first. A band starts with 5 to 9 images between its ends, and has springs of 1 eV/Å² and the improved tangent. FIRE moves it to 0.3 eV/Å or for 25 steps, and then, with its top image climbing and looser limits for the others, to 0.04 eV/Å or for 80 steps. A band that passes a resting place is split there. A top image that hasn't settled is then moved on its own, by BFGS. A hop is given up if its ends relax to other places, if over 0.12 eV/Å is left on its top image, or if an atom jumps over 2.2 Å between images. In a larger cell BFGS relaxes each form and saddle to 0.01 eV/Å or for 110 steps, with a saddle kept from moving along its band. Any band still running 120 minutes into the search is stopped, and so is any relaxation at 180 minutes.", "Fixed settings of DFT's correction of a hop: it takes up to 10 quasi-Newton steps, which start from the potential's force constants and move no atom over 0.2 Å. They end once the next is predicted to change the energy by under 0.02 eV, or 0.06 after the last that is allowed, and that change is added. A saddle whose first forces reach 0.15 eV/Å (rms) is also tested by a step off it, if any step is left. HSE06 takes its own such steps after the semilocal functional's, from that one's geometry and force constants wherever it has settled the cell.", "The values leave out spin–orbit coupling.", "The remaining notes are on the crystal's structure and ground state.", "In a wide-gap oxide of Ti, V, Nb, Ta, Mo or W, the gap in r²SCAN is typically 0 to 15% below the measured edge of absorption, by our tests."], "caution": "Some of these results are doubtful; see the notes after them.", "structure": {"cell": {"a": 5.136, "c": 13.84}, "sites": [["Li", "3a", 0, 0, 0], ["Li", "3a", 0, 0, 0.4965], ["Ta", "3a", 0, 0, 0.7152], ["Nb", "3a", 0, 0, 0.2159], ["O", "9b", 0.0456, 0.3437, 0.7814], ["O", "9b", 0.0466, 0.7029, 0.2817]], "relaxed_in": "r²SCAN", "starting_structure": "an ordered model of a disordered alloy, made by putting other elements into a structure from the Materials Project or the Crystallography Open Database and relaxing it with the learned potential PET-OMat"}, "values": {"barrier_eV": 0.72, "path_crosses_the_crystal": "in the ab plane", "hops_calculated_in_DFT": [{"between": "form A and form B", "atoms_move_by_Å": [3.04, 1.6], "saddle_above_the_lowest_form_eV": 0.72}, {"between": "form A and form B", "atoms_move_by_Å": [3.04, 1.64], "saddle_above_the_lowest_form_eV": 0.74}], "energy_above_the_lowest_form_eV": {"form A": 0.0, "form B": 0.02}, "neighbours_of_the_ion_that_moves_farthest": {"at_the_limiting_saddle": "2 O at 1.72 to 1.75 Å, 2 more O at 2.07 to 2.27 Å and 2 Li at 2.45 to 2.48 Å", "nearest_other_atom_there": "O at 2.53 Å", "nearest_O_there_had_they_not_moved": "1.45 to 1.59 Å"}, "size_correction_in_the_barrier_eV": 0.0, "by_the_learned_potential_alone": {"barrier_eV": 0.75, "energies_along_the_limiting_hop_without_size_correction_eV": [0.0, 0.17, 0.47, 0.76, 0.63, 0.27, 0.02], "limiting_hop_bows_by_Å": 0.1}}, "ground_state": {"method": "r²SCAN", "program": "dft", "energy_above_hull_meV_per_atom": 2, "magnetic_order": "none"}, "notes_on_the_results": {"notes": ["As the potential relaxes it, without DFT, the interstitial can rest in several forms. Form A is at (0.00, 0.00, 0.88), with 6 O at 2.03 to 2.12 Å and 1 Ta at 2.50 Å. Form B, which is 0.01 eV higher, is at (0.33, 0.67, 0.05), with 6 O at 2.02 to 2.10 Å and 1 Nb at 2.49 Å.", "For comparison, r²SCAN by the DFT code puts the limiting saddle 0.79 eV above the same form of the interstitial, with the same correction for the cell's size, where HSE06 has 0.72. The semilocal functional's forces were already small for the interstitial and the saddle, which it left as the potential had relaxed them.", "On the interstitial as the potential had relaxed it, HSE06 found forces of 0.23 eV/Å (rms), and took 1 step, which moved atoms by up to 0.04 Å. On the saddle as the potential had relaxed it, HSE06 found forces of 0.23 eV/Å (rms), and took 1 step, which moved atoms by up to 0.05 Å.", "HSE06's barrier was sought only for the easiest path. In the semilocal functional, the easiest path takes 0.79 eV, and joining hops into one network in all three directions takes 0.81 eV, by a calculation that rests partly on structures which only the potential relaxed.", "In the supercell the potential has 0.76 eV for the saddle that limits its own easiest path, and on the same structures, with no atom moved, a second potential, PET-OMat, has 0.85 eV.", "The search follows a limited number of forms and hops, and can miss a lower path. Of 8 candidate hops, 6 were followed to a saddle, and 1 of those proved to be several hops in a row."]}, "run_times": {"this_property": ["HSE06 single point, 11 runs: from 5 s (10 atoms, 3×3×3 k-mesh) to 39 s (81 atoms, 1 k-point, charged cell) on 16 vCPUs (AMD EPYC), summing to 5.9 min.", "r²SCAN single point, 5 runs: from 3 s (10 atoms, 3×3×3 k-mesh) to 13 s (81 atoms, 1 k-point, charged cell) on 4 vCPUs (AMD EPYC), summing to 51 s.", "The learned potential PET-MAD, relaxations and nudged elastic bands for an interstitial's hops (81 atoms, at least 6 paths, minima and saddles relaxed again with 321 atoms): 8.4 min on 16 vCPUs (Intel Xeon).", "The learned potential PET-MAD, finite-difference Hessian to precondition DFT's steps, 4 runs (81 atoms): 55 to 65 s each on 4 vCPUs (Intel Xeon), summing to 4.0 min.", "Together these used 4.1 vCPU-hours."]}}